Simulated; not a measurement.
{"material": "amorphous Si₈₀Zn₂₀ oxide", "family": "silicate glasses and oxynitrides", "design": {"base": "Si", "second": "Zn", "second_percent": 20, "third": null, "third_percent": 0, "fourth": null, "fourth_percent": 0, "nitrogen": 0}, "nominal_atomic_percent": {"O": 64.29, "Si": 28.57, "Zn": 7.14}, "method": "One cell of this glass, which learned potentials quenched from the melt and DFT then relaxed. One cell's values scatter about the glass's. Springs kept the hot anions from pairing. So fast a quench leaves more disorder than a real glass has, and the composition may really crystallise or unmix. VASP then calculated the cells in r²SCAN+rVV10 at one k-point, without spin. A cell counts as relaxed if no force is over 0.15 eV/Å. A learned potential proposes how the ions follow a strain or a field, and directions in which it slides are pinned. That can leave one cell's modulus a fifth too high. The moduli are Voigt's averages, an upper bound. Neighbours are counted within 1.32 times the cation's usual distance to its three nearest anions, and their means are over the cations. The mean bond length averages each kind of bond's median. The formation energy is from the elements' crystals and molecules, whose runs had their own cutoff and k-meshes, with no correction. The electrons' responses are plain r²SCAN's. The spectrum is of independent electrons on a finer mesh, with the empty bands raised by HSE06's shift. Tauc's line is fitted where α is 30,000 to 200,000 per cm, and no gap is given where it ends well below the cells' lowest transitions. The index is at 633 nm, from ε∞ in a finite field, with that spectrum's dispersion.", "check_against_measurements": {"summary": "Against measurements on dense films and bulk glasses of oxides and oxynitrides, this method's mean error, and its root-mean-square error in a change, were: density 1% low and 5% (45 cases); Young's modulus 18% low and 21% (29 cases); index 1% high and 3% (34 cases); dielectric constant κ 3% low and 37% (76 cases); Tauc gap 13% low and 23% (31 cases, and 1 with no value). Over amorphous materials of all sorts, they were 1% high and 2% for 50 bond lengths, and 1% high and 13% for 53 coordination numbers. No formation energy or thermal conductivity was compared.", "properties": {"density": {"bar": "met", "least_change_taken_as_resolved": "12%"}, "Young's modulus": {"bar": "missed, with an error in a change of 21% (23% among films), against a bar of 11% and 64% for predicting no change", "least_change_taken_as_resolved": "26%"}, "refractive index": {"bar": "missed, with an error in a change of 4.1% among films, against a bar of 3.5% and 19% for predicting no change", "least_change_taken_as_resolved": "7%"}, "dielectric constant κ": {"bar": "missed, with an error in a change of 37% (45% among films), against a bar of 15% and 90% for predicting no change", "least_change_taken_as_resolved": "57%"}, "Tauc gap": {"bar": "missed, with an error in a change of 23%, against a bar of 9% and 39% for predicting no change", "least_change_taken_as_resolved": "26%"}, "mean bond length": {"bar": "missed, with an error in a change of 2.7% among films, against a bar of 2% and 22% for predicting no change", "least_change_taken_as_resolved": "4%"}, "mean coordination number": {"bar": "missed, with an error in a change of 13% (15% among films), against a bar of 10% and 69% for predicting no change", "least_change_taken_as_resolved": "17%"}}}, "atoms_in_the_cell": {"O": 63, "Si": 28, "Zn": 7}, "density_g_per_cm3": 2.671, "youngs_modulus_gpa": 67.047, "mean_coordination": 4.0, "mean_bond_length_angstrom": 1.693, "formation_energy_ev_per_atom": -2.728, "bulk_modulus_gpa": 38.284, "shear_modulus_gpa": 27.748, "failures": [], "structure_from_the_learned_potential": {"cubic_cell_side_angstrom": 11.223, "positions_angstrom": {"O": [[2.483, 2.254, 0.978], [8.671, 6.899, 5.543], [1.016, 3.638, 4.925], [10.779, 4.203, 2.773], [8.821, 11.148, 2.591], [8.044, 8.989, 6.928], [1.315, 11.077, 1.466], [6.86, 1.695, 2.335], [9.988, 9.255, 8.75], [8.779, 1.824, 10.328], [11.09, 1.591, 9.095], [2.155, 7.529, 7.874], [6.658, 6.718, 7.688], [2.485, 0.24, 8.504], [8.685, 5.238, 7.772], [4.369, 8.899, 3.763], [7.559, 2.15, 5.571], [5.379, 9.201, 7.449], [1.752, 8.448, 1.394], [6.398, 10.227, 2.667], [9.688, 2.591, 7.087], [6.358, 6.306, 0.94], [9.093, 4.439, 5.359], [9.771, 10.835, 10.847], [0.859, 1.889, 3.001], [5.849, 10.615, 5.183], [10.275, 8.395, 11.213], [11.112, 1.87, 0.544], [0.353, 9.542, 6.582], [9.048, 5.939, 0.344], [10.826, 6.1, 6.815], [3.278, 9.247, 9.622], [3.349, 0.261, 10.927], [7.877, 10.798, 9.036], [10.824, 9.402, 2.539], [5.149, 2.136, 0.474], [2.296, 6.953, 10.495], [5.073, 0.731, 7.274], [9.435, 11.091, 6.909], [6.235, 4.023, 7.674], [10.002, 2.29, 4.472], [3.473, 2.686, 9.746], [10.706, 11.04, 4.512], [2.956, 6.09, 1.703], [3.44, 10.105, 5.909], [0.353, 6.264, 0.752], [5.243, 3.907, 2.44], [1.952, 9.843, 3.668], [2.293, 7.791, 5.214], [2.341, 5.336, 6.379], [7.18, 5.281, 9.85], [4.373, 7.025, 6.431], [0.945, 10.056, 10.109], [0.829, 3.5, 7.549], [10.488, 3.874, 10.308], [3.098, 2.761, 6.431], [8.992, 9.229, 4.435], [10.742, 6.629, 9.445], [6.667, 8.269, 4.648], [7.296, 11.186, 0.404], [0.527, 0.938, 6.616], [7.347, 3.819, 0.804], [4.512, 7.148, 8.993]], "Si": [[7.088, 5.211, 8.256], [7.404, 5.36, 0.226], [9.342, 5.682, 6.319], [1.908, 3.777, 6.249], [10.626, 9.637, 10.259], [3.66, 1.9, 11.105], [10.359, 2.26, 10.389], [1.913, 6.9, 0.871], [2.494, 10.63, 9.885], [6.117, 2.945, 1.542], [8.761, 10.033, 7.917], [1.175, 1.475, 1.496], [7.316, 0.194, 2.028], [0.03, 3.064, 3.761], [1.171, 9.679, 2.249], [8.974, 2.829, 5.591], [8.081, 8.353, 5.412], [5.312, 7.565, 7.637], [10.81, 10.903, 6.086], [3.044, 7.698, 9.321], [10.338, 6.798, 10.997], [5.0, 10.527, 6.554], [11.141, 2.132, 7.576], [8.341, 0.269, 10.459], [2.776, 6.846, 6.441], [9.793, 10.221, 3.464], [5.854, 9.509, 3.989], [3.015, 9.106, 4.596]], "Zn": [[6.194, 2.358, 6.806], [10.662, 4.896, 8.603], [4.76, 5.567, 1.696], [11.206, 7.766, 7.734], [3.549, 1.947, 8.061], [1.932, 10.479, 7.074], [10.574, 4.394, 1.001]]}}, "structure_relaxed_by_dft": {"cubic_cell_side_angstrom": 11.187, "positions_angstrom": {"O": [[2.469, 2.254, 0.987], [8.681, 6.886, 5.53], [0.995, 3.615, 4.929], [10.747, 4.18, 2.76], [8.805, 11.11, 2.547], [8.004, 8.966, 6.897], [1.302, 11.035, 1.44], [6.85, 1.688, 2.345], [9.944, 9.245, 8.717], [8.729, 1.845, 10.292], [11.04, 1.566, 9.063], [2.155, 7.511, 7.84], [6.654, 6.697, 7.658], [2.471, 0.254, 8.484], [8.665, 5.211, 7.754], [4.346, 8.862, 3.733], [7.508, 2.127, 5.554], [5.368, 9.18, 7.443], [1.765, 8.42, 1.373], [6.382, 10.18, 2.65], [9.661, 2.586, 7.059], [6.349, 6.307, 0.978], [9.038, 4.417, 5.332], [9.72, 10.822, 10.804], [0.855, 1.864, 3.005], [5.832, 10.572, 5.163], [10.234, 8.384, 11.184], [11.063, 1.865, 0.55], [0.349, 9.502, 6.554], [9.028, 5.92, 0.35], [10.816, 6.05, 6.793], [3.265, 9.218, 9.595], [3.356, 0.268, 10.902], [7.831, 10.791, 8.985], [10.788, 9.341, 2.516], [5.135, 2.156, 0.496], [2.284, 6.917, 10.456], [5.049, 0.735, 7.253], [9.398, 11.066, 6.858], [6.21, 4.0, 7.678], [9.956, 2.263, 4.455], [3.454, 2.692, 9.727], [10.686, 10.999, 4.469], [2.952, 6.052, 1.708], [3.43, 10.055, 5.894], [0.353, 6.244, 0.757], [5.25, 3.905, 2.489], [1.937, 9.824, 3.654], [2.275, 7.752, 5.179], [2.346, 5.311, 6.366], [7.155, 5.287, 9.836], [4.369, 7.018, 6.398], [0.938, 10.034, 10.078], [0.857, 3.468, 7.54], [10.465, 3.867, 10.269], [3.127, 2.747, 6.397], [8.945, 9.208, 4.407], [10.713, 6.626, 9.41], [6.636, 8.214, 4.628], [7.242, 11.164, 0.389], [0.536, 0.931, 6.578], [7.33, 3.815, 0.82], [4.506, 7.112, 8.969]], "Si": [[7.072, 5.195, 8.244], [7.387, 5.358, 0.246], [9.322, 5.649, 6.298], [1.92, 3.755, 6.229], [10.581, 9.624, 10.224], [3.652, 1.907, 11.088], [10.316, 2.254, 10.353], [1.915, 6.868, 0.868], [2.489, 10.603, 9.863], [6.11, 2.946, 1.57], [8.721, 10.016, 7.876], [1.161, 1.466, 1.495], [7.292, 0.188, 2.013], [0.023, 3.039, 3.757], [1.167, 9.64, 2.231], [8.925, 2.807, 5.57], [8.053, 8.32, 5.387], [5.306, 7.543, 7.616], [10.777, 10.866, 6.044], [3.038, 7.668, 9.29], [10.311, 6.791, 10.964], [4.985, 10.493, 6.535], [11.111, 2.113, 7.546], [8.287, 0.288, 10.411], [2.773, 6.822, 6.411], [9.763, 10.179, 3.431], [5.834, 9.463, 3.969], [2.997, 9.075, 4.573]], "Zn": [[6.13, 2.366, 6.766], [10.673, 4.883, 8.57], [4.761, 5.564, 1.747], [11.16, 7.744, 7.698], [3.54, 1.942, 8.047], [1.931, 10.433, 7.065], [10.529, 4.394, 0.994]]}}, "run_times": ["melt and quench on the learned potential PET-MAD-S 1.6 (with VASP's single points, to correct its pressure), 6 runs (98 to 101 atoms): 7,512 to 8,126 s each on 4 vCPUs (AMD EPYC).", "r²SCAN+rVV10 relaxation in VASP, 6 runs (98 to 101 atoms): 575 to 4,090 s each on 16 vCPUs (AMD EPYC, Intel Xeon).", "r²SCAN response to a field in VASP, 4 runs (98 to 101 atoms): 1,590 to 2,271 s each on 16 vCPUs (AMD EPYC).", "r²SCAN response to a field in VASP (again, by damped steps, as the Born charges had missed their sum rule), 4 runs (98 to 101 atoms): 1,680 to 2,824 s each on 16 vCPUs (AMD EPYC, Intel Xeon).", "r²SCAN+rVV10 force constants in VASP, 4 runs (98 to 101 atoms): 867 to 1,365 s each on 16 vCPUs (AMD EPYC, Intel Xeon).", "r²SCAN+rVV10 elastic constants in VASP, 6 runs (98 to 101 atoms): 1,898 to 3,241 s each on 16 vCPUs (AMD EPYC, Intel Xeon).", "HSE06 levels in VASP, 4 runs (98 to 101 atoms): 171 to 245 s each on 16 vCPUs (AMD EPYC, Intel Xeon).", "r²SCAN optical spectrum in VASP, 4 runs (98 to 101 atoms): 456 to 879 s each on 16 vCPUs (AMD EPYC, Intel Xeon)."]}